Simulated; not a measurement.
{"formula": "CsKSnS3", "space_group": "C2/m", "property": "effective masses", "method": {"name": "r²SCAN+rVV10 without spin–orbit coupling or phonons, as the bare bands' conductivity masses, averaged over each edge's carriers at 300 K", "program": "The DFT code and BoltzTraP2 26.3.1", "known_error": "In our tests against HSE06 with spin–orbit coupling, r²SCAN's mean masses were 8% off for the electrons of 12 semiconductors and 13% off for the holes of nine, which were mostly too light."}, "notes": ["A carrier's mass is the harmonic mean over directions.", "The distance to the next band is the least at one k-point, among the states within 0.1 eV of the edge.", "Coordinates of k are in the reciprocal axes of the conventional cell.", "The remaining notes are on the crystal's structure and ground state.", "The gap in r²SCAN+rVV10 is typically 20 to 30% too narrow, by our tests."], "structure": {"cell": {"a": 13.974, "b": 7.023, "c": 10.032, "beta": 127.78}, "sites": [["Cs", "4i", 0.1901, 0, 0.819], ["K", "4i", 0.4194, 0, 0.6387], ["Sn", "4i", 0.1317, 0, 0.1996], ["S", "4g", 0, 0.2576, 0], ["S", "4i", 0.1297, 0, 0.4304], ["S", "4i", 0.3195, 0, 0.2526]], "relaxed_in": "r²SCAN+rVV10", "starting_structure": "a calculated one, made by putting other elements into a structure from the Materials Project or the Crystallography Open Database and relaxing it with the learned potential PET-OMat"}, "values": {"electron_mass_mₑ": 0.95, "electron_masses_by_direction_mₑ": {"along b": 0.65, "at 4° from the normal to the ab plane": 1.1, "at 4° from a": 1.4}, "electron_density_of_states_mass_mₑ": 1.1, "effective_density_of_conduction_states_at_300_K_per_cm3": 3e+19, "conduction_bottom_at": "Γ", "distance_to_the_next_conduction_band_eV": 0.1, "hole_mass_mₑ": 2.4, "hole_masses_by_direction_mₑ": {"along b": 1.0, "at 9° from the normal to the ab plane": 4.8, "at 9° from a": 31}, "hole_density_of_states_mass_mₑ": 4.0, "effective_density_of_valence_states_at_300_K_per_cm3": 2e+20, "valence_top_at": "zone-boundary point k = (0, 0, 0.5)", "distance_to_the_next_valence_band_eV": 0.0}, "ground_state": {"method": "r²SCAN+rVV10", "program": "dft", "energy_above_hull_meV_per_atom": 0, "magnetic_order": "none"}, "run_times": {"this_property": ["r²SCAN+rVV10 single point with band energies, 5 runs (12 atoms, 30 k-points): from 9 s (bands at 46 k-points) to 21 s (bands at 320 k-points) on 16 vCPUs (AMD EPYC), summing to 73 s.", "BoltzTraP2, band interpolation and Boltzmann transport (12 atoms, 8 bands, 486 irreducible k-points): 6 s on 4 vCPUs (AMD EPYC).", "Together these used 20 vCPU-minutes."]}}